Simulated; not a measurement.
{"formula": "C11H15N5O3", "space_group": "P-1", "property": "refractive index and optical absorption", "method": {"name": "r²SCAN+rVV10 by independent particles, moved to HSE06's gap, without excitons, local fields, phonons or spin–orbit coupling", "program": "dft", "known_error": "In our tests on three crystals of molecules or rare-gas atoms the refractive index was 6 to 9% too high, partly because their relaxed cells are denser than the measured ones."}, "notes": ["Local fields, which are strong in a molecule or a molecular ion, would lower the index most along its bonds, and can halve the birefringence, though they hardly changed a carbonate's.", "The onsets rest on HSE06's gap, which is too narrow in such crystals, and leave out excitons, which lower a real edge and so take back much of that error, or reverse it. In our two tests, that gap lay 0.3 and 0.4 eV above the measured edge of absorption.", "Coordinates of k are in the reciprocal axes of the conventional cell.", "The remaining notes are on the crystal's structure and ground state.", "In a crystal of molecules, the gap in r²SCAN+rVV10 was typically 35 to 45% narrower than by G₀W₀ in our tests."], "caution": "Some of these results are doubtful; see the notes after them.", "structure": {"cell": {"a": 6.886, "b": 9.47, "c": 9.612, "alpha": 91.03, "beta": 107.51, "gamma": 94.2}, "sites": [["C", "2i", 0.0978, 0.0468, 0.178], ["C", "2i", 0.1143, 0.4869, 0.8361], ["C", "2i", 0.1519, 0.1535, 0.4258], ["C", "2i", 0.165, 0.3913, 0.9472], ["C", "2i", 0.224, 0.1378, 0.5763], ["C", "2i", 0.2339, 0.9117, 0.3893], ["C", "2i", 0.3026, 0.0133, 0.6368], ["C", "2i", 0.2885, 0.4422, 0.084], ["C", "2i", 0.3198, 0.6754, 0.9981], ["C", "2i", 0.3677, 0.582, 0.1121], ["C", "2i", 0.3783, 0.7672, 0.5924], ["H", "2i", 0.0553, 1.0068, 0.8655], ["H", "2i", 0.0617, 0.465, 0.3638], ["H", "2i", 0.0943, 0.6401, 0.3155], ["H", "2i", 0.0929, 0.1578, 0.1516], ["H", "2i", 0.1021, 0.2823, 0.9247], ["H", "2i", 0.1312, 0.6945, 0.7868], ["H", "2i", 0.2026, 0.9961, 0.1319], ["H", "2i", 0.2119, 0.2237, 0.6481], ["H", "2i", 0.2487, 0.6899, 0.5826], ["H", "2i", 0.3226, 0.3701, 0.173], ["H", "2i", 0.366, 0.8693, 0.9162], ["H", "2i", 0.4666, 0.7852, 0.7065], ["H", "2i", 0.4628, 0.6216, 0.2188], ["H", "2i", 0.473, 0.7288, 0.5297], ["H", "2i", 0.4817, 0.858, 0.1031], ["O", "2i", 0.0745, 0.2613, 0.3651], ["O", "2i", 0.2276, 0.8097, 0.3059], ["O", "2i", 0.3675, 0.9929, 0.7712], ["N", "2i", 0.0055, 0.5466, 0.3009], ["N", "2i", 0.17, 0.0394, 0.3363], ["N", "2i", 0.1926, 0.6244, 0.8658], ["N", "2i", 0.3071, 0.9027, 0.5381], ["N", "2i", 0.3875, 0.8119, 0.0076]], "relaxed_in": "r²SCAN+rVV10", "starting_structure": "a measured one from the Crystallography Open Database"}, "values": {"refractive_index_at_long_wavelengths": 1.75, "electronic_permittivity": 3.07, "refractive_index_at_589_nm": 1.8, "refractive_index_at_589_nm_by_polarisation": {"at 12° from a": 1.54, "perpendicular to the ac plane": 1.91, "at 30° from c": 1.94}, "birefringence_at_long_wavelengths": 0.348, "birefringence_at_589_nm": 0.399, "abbe_number": 18, "onset_of_direct_absorption_at_1_per_μm_eV": 3.89, "onset_above_band_gap_eV": 0.0, "onset_of_direct_absorption_at_10_per_μm_eV": 3.9, "direct_absorption_at_589_nm_per_μm": 0, "efficiency_of_an_ideal_solar_cell_0.5_μm_thick_by_direct_absorption_percent": 0.1}, "ground_state": {"method": "r²SCAN+rVV10", "program": "dft", "energy_above_hull_meV_per_atom": 133, "magnetic_order": "none"}, "notes_on_the_results": {"notes": ["Every transition is moved up by 0.74 eV, which makes the least direct gap 3.89 eV, as in HSE06. That is also its band gap.", "The transition across r²SCAN+rVV10's least direct gap, at the zone-boundary point k = (0.5, 0, 0), is weak: its Kane energy 2|p|²/m is 0.74 eV, as a mean over polarisations. The first transition at that point whose mean Kane energy is 1 eV or more lies 1.35 eV higher. But absorption is strong just above that gap, so the transition across the least direct gap doesn't describe the edge.", "Some polarisation reaches 1 per μm at 3.89 eV, but from 4.48 to 4.79 eV none does, and only at 5.15 eV do they all. The first polarisation lies at 41° from b and the last at 10° from a, 74° apart. In between, the strongest absorption falls back to 0.00 per μm, at 4.61 eV.", "Up to 11 eV, the mean ε₂, smoothed by 0.1 eV, has peaks of 2.6 at 4.1 eV, 5.9 at 5.3 eV and 3.8 at 7.0 eV.", "A weaker band lies below the main absorption, and the onset at 1 per μm may be either's.", "The remaining notes are on the crystal's structure and ground state.", "Its volume ends 6% smaller than in the measured structure from which it began. The calculation leaves out thermal and zero-point expansion."]}, "run_times": {"this_property": ["HSE06 single point with band energies (68 atoms, 12 k-points, bands at 6 k-points): 36 s on 16 vCPUs (AMD EPYC).", "r²SCAN+rVV10 single point with independent-particle optics (68 atoms, 36 k-points, 255 bands, k·p interpolation between the k-points): 56 s on 16 vCPUs (Intel Xeon).", "r²SCAN+rVV10 single point with independent-particle optics (68 atoms, 36 k-points, 1 k-point for the optics, 92 empty bands): 67 s on 16 vCPUs (Intel Xeon).", "Together these used 42 vCPU-minutes."]}}